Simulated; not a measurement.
{"molecule": "SrMe2", "what": "The cross section and rate for the ionisation of dimethylstrontium by electrons, with its polarisability, in the gas", "formula": "C2H6Sr", "ligands": {"Me": "methyl"}, "about": "Each species is calculated as one molecule in vacuum, in its lowest form found. Molecules are chosen to fill series, and some have never been made.", "series": ["The ions of MMe2, in the gas", "The ions of SrX2, in the gas"], "method": {"structure": "The lowest form found of the neutral, a singlet, from starts that the learned potential OrbMol-v2 proposed. It was relaxed in ωB97X-D3(BJ), in PySCF.", "cross_section": "The binary-encounter-Bethe (BEB) model of Kim and Rudd (Phys. Rev. A 50, 3954), a formula with no fitted constant, on the binding and kinetic energies of Hartree–Fock orbitals from PySCF 2.15.1. Those are in def2-TZVP. The level with the largest share (95%) of the orbital that ωB97X-D3(BJ)'s ion lacks is moved to ωB97M-V's vertical ionisation energy, as is any that lies above that, and the others keep Hartree–Fock's energies, which are often too deep. The rates depend strongly on those levels, so they're rougher than the peak. It's the total over all the ions that a collision gives, but leaves out excitation followed by autoionisation. Orbitals of like energies are listed together. Atoms beyond Ne have that basis uncontracted, and SBKJC core potentials, after Huo and Kim (Chem. Phys. Lett. 319, 576). Ionisation from those cores is left out.", "on_G₀W₀'s_levels": "The same sum, on ωB97X-D3(BJ)'s orbitals in that basis, with their binding energies from PySCF's G₀W₀ (density-fitted, by analytic continuation), and with no level moved. Each estimates a band of the photoelectron spectrum, without spin–orbit coupling, though beyond about 20 eV a real band often breaks up into satellites. Levels that DFT puts deeper than 40 eV only keep DFT's energies, and are marked so. A level's make-up is Löwdin's, in the free atoms' orbitals.", "dipole_and_polarisability": "ωB97M-V without its VV10 term, in PySCF, with all electrons in x2c-TZVPPall and diffuse functions. The polarisability is the electronic part alone, from the dipole in small static fields."}, "checks_against_measurements": ["On 13 measured peak cross sections of main-group molecules (etchants, CO2 and halides of Si, Ga, Ge and Sn), BEB on Hartree–Fock's levels is off by a mean of 1.54 Å² (20.6%), and it misses the limits that were set beforehand (20% in values, 50% in their differences, and 85% of those with the right sign). Its mean signed error is -9.8%, and its largest is 3.71 Å². Its differences between related molecules are 38% off, and 10 of the 11 that are clearly not zero have the right sign. On those 13, BEB on G₀W₀'s levels is off by 22.7%, and misses the limits too. On 7 more (alcohols, oxides of nitrogen and C2H2), which are too few to judge, the two are off by 12.5% and 20.6%, or 16.1% and 19.5% with a rough value for SiMe4.", "The rates, and the cross sections away from the peak, aren't checked.", "On 240 measured photoelectron bands up to 20 eV, of 50 small closed-shell molecules with no metal (matched in order), G₀W₀ is off by a mean of 0.24 eV (1.6%) and at most 1.0 eV, which passes the limit of 3% that was set beforehand. On 58 measured first bands of closed shells, many with heavy atoms, G₀W₀ is off by a mean of 0.15 eV (1.3%) and at most 0.5 eV, which passes the limit of 3% that was set beforehand. Radicals' aren't checked.", "On 16 measured polarisabilities (of hydrides, halides, three metallocenes and OsO4), ωB97M-V is off by a mean of 0.31 Å³ (3.6%), which passes the limit of 6% that was set beforehand, as do its trends. It had no case like this one, so this counts as unchecked."], "vertical_ionisation_energy_eV": {"ωB97M-V": 7.18, "PBE0-D3(BJ)": 6.81, "r²SCAN-D4": 6.59, "B2GP-PLYP-D3(BJ)": 6.96, "CCSD(T)": 7.13}, "Hartree–Fock_orbitals_[binding_eV,kinetic_eV,electrons]": [[7.6, 26.1, 2, "moved to the ionisation energy"], [8.3, 22.8, 2], [12.6, 24.1, 8], [22.6, 31.6, 4], [302.6, 436.0, 4]], "BEB_cross_section_Å²": {"8 eV": 0.272, "10 eV": 1.39, "12 eV": 2.44, "15 eV": 4.52, "20 eV": 7.37, "30 eV": 10.5, "50 eV": 12.3, "70 eV": 12.1, "100 eV": 11.1, "200 eV": 8.17, "500 eV": 4.52, "1000 eV": 2.67}, "its_peak": {"eV": 56, "Å²": 12.3}, "BEB_rate_coefficient_for_Maxwellian_electrons_m³_per_s": {"kT = 2 eV": {"value": 1.4e-15, "with_the_methods'_highest_and_lowest_ionisation_energies": [1.4e-15, 1.9e-15]}, "kT = 3 eV": {"value": 7.3e-15, "with_the_methods'_highest_and_lowest_ionisation_energies": [7.3e-15, 8.8e-15]}, "kT = 5 eV": {"value": 3.2e-14, "with_the_methods'_highest_and_lowest_ionisation_energies": [3.2e-14, 3.6e-14]}, "kT = 10 eV": {"value": 1.2e-13, "with_the_methods'_highest_and_lowest_ionisation_energies": [1.2e-13, 1.3e-13]}}, "on_G₀W₀'s_levels": {"G₀W₀_levels_[binding_eV,kinetic_eV,electrons,make-up]": [[7.1, 27.1, 2, "86% C 2p"], [7.8, 23.1, 2, "78% C 2p"], [11.9, 24.6, 8, "57% C 2p, 40% H 1s"], [19.7, 32.4, 4, "52% C 2s, 44% H 1s"], [276.8, 435.6, 4, "100% C 1s", "DFT's"]], "BEB_cross_section_Å²": {"8 eV": 0.349, "10 eV": 1.61, "12 eV": 2.73, "15 eV": 5.18, "20 eV": 8.17, "30 eV": 11.6, "50 eV": 13.3, "70 eV": 13.1, "100 eV": 12.0, "200 eV": 8.75, "500 eV": 4.83, "1000 eV": 2.85}, "its_peak": {"eV": 54, "Å²": 13.4}, "BEB_rate_coefficient_for_Maxwellian_electrons_m³_per_s": {"kT = 2 eV": 1.7e-15, "kT = 3 eV": 8.4e-15, "kT = 5 eV": 3.6e-14, "kT = 10 eV": 1.3e-13}, "agreement": "Its first level, at 7.13 eV, is 1% below ωB97M-V's vertical ionisation energy. Its peak is 9% above that on Hartree–Fock's levels, and its rate at kT = 3 eV is 15% above theirs."}, "in_ωB97M-V": {"dipole_moment_D": 6.32, "mean_polarisability_Å³": 11.0}, "atoms_in_ωB97X-D3(BJ)_Å": "Sr 0.000 0.000 0.000; C -0.094 -0.140 -2.528; H -1.045 0.272 -2.899; H 0.696 0.375 -3.094; H -0.076 -1.185 -2.877; C -1.988 -0.688 1.412; H -1.949 -1.744 1.720; H -2.912 -0.590 0.823; H -2.162 -0.118 2.337", "run_times": ["ωB97X-D3(BJ) relaxations of a neutral species, with its vibrations, and its single points in four functionals and with spin–orbit coupling, and its ions at that structure, its Hartree–Fock orbitals and its dipole in small fields, in PySCF (9 atoms): 244 s on 4 vCPUs (AMD EPYC).", "ωB97X-D3(BJ) single points of a neutral and its cation, with the neutral's Hartree–Fock orbitals and G0W0 levels, in PySCF (9 atoms): 20 s on 4 vCPUs (AMD EPYC)."]}